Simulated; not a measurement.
{"formula": "Ta2Fe7", "space_group": "Fmmm", "property": "electric field gradients and quadrupole couplings", "method": {"name": "r²SCAN", "program": "dft", "known_error": "In our tests on 74 crystals, none a known magnet or with a U, 83 quadrupole couplings lay typically 10% from the measured ones, but small ones can be far off, and in four salts with nearly degenerate d orbitals Fe's Mössbauer splittings were mostly 1.6 to 3 times too large."}, "notes": ["The gradients are for atoms at rest. Vzz is the tensor's principal value of largest size. A coupling is the size of eQVzz/h, for the isotope's tabulated quadrupole moment Q (Stone, IAEA, INDC(NDS)-0833, 2021). A site's number counts its element's sites in the structure's order.", "Spin–orbit coupling is left out, which can move the gradients at and beside Ta. In our tests it moved some heavy elements' by next to nothing, and Bi's in Bi₂Se₃ by over half.", "The gradients are those of the magnetic state, whose order, uneven filling of the orbitals or slight distortion can give a site a gradient or an asymmetry that the structure's symmetry forbids. Where it makes a site's atoms differ, the largest is given. An NQR line leaves out the hyperfine field of that order, which would split it.", "The remaining notes are on the crystal's structure and ground state.", "r²SCAN puts the magnetic metals Cr, Fe and Co too low in energy beside many of their compounds, so one that has been made can seem unstable, most of all where that element is among its competing phases.", "r²SCAN can give a metal moments that are too large, or that the real one lacks, and can choose the wrong order."], "caution": "Some of these results are doubtful; see the notes after them.", "values": {"sites": {"Ta": {"Vzz_1e21_V_per_m2": 8.0, "asymmetry": 0.07, "Vzz_axis": "along c", "isotope": "181Ta", "quadrupole_coupling_size_MHz": 613, "highest_NQR_line_MHz": 131}, "Fe1": {"Vzz_1e21_V_per_m2": -3.98, "asymmetry": 0.16}, "Fe2": {"Vzz_1e21_V_per_m2": -4.56, "asymmetry": 0.95}, "Fe3": {"Vzz_1e21_V_per_m2": -4.69, "asymmetry": 0.4}}}, "structure": {"cell": {"a": 4.66, "b": 8.252, "c": 12.07}, "sites": [["Ta", "8i", 0, 0, 0.3714], ["Fe", "4a", 0, 0, 0], ["Fe", "8e", 0.25, 0.25, 0], ["Fe", "16m", 0, 0.1627, 0.1747]], "relaxed_in": "r²SCAN", "starting_structure": "a calculated one, made by putting other elements into a structure from the Materials Project or the Crystallography Open Database and relaxing it with the learned potential PET-OMat"}, "ground_state": {"method": "r²SCAN", "program": "dft", "energy_above_hull_meV_per_atom": 23, "magnetic_order": "ferrimagnetic"}, "notes_on_the_results": {"notes": ["By Löwdin's projections, Ta's d orbitals hold 4.19 electrons, and dxy + dx²−y² − (dxz + dyz)/2 − dz² is +0.02, with z along the axis of Vzz. These counts move charge from anions to cations, so they compare only between sites with like neighbours, and to about 0.03 electron. A positive imbalance makes Vzz more positive, but uneven p orbitals, which aren't counted, often outweigh it.", "At Fe1, Fe2 and Fe3, a coarser mesh of k-points may change the gradient by up to a quarter, or by 0.04 × 10²¹ V/m² where it is small.", "Where the asymmetry is near 1, Vzz's sign and axis say little.", "The remaining notes are on the crystal's structure and ground state.", "The crystal's relaxation began in space group C2/m with 9 atoms in the primitive cell, and ended within 0.03 Å of the higher symmetry of space group Fmmm."]}, "run_times": {"this_property": ["r²SCAN single point with electric field gradients, 2 runs (9 atoms, spin-polarised): 1.9 min (1,728 k-points) and 3.3 min (3,600 k-points) on 16 vCPUs (AMD EPYC).", "r²SCAN single point (9 atoms, 756 k-points, spin-polarised): 67 s on 16 vCPUs (AMD EPYC).", "Together these used 1.7 vCPU-hours."]}}